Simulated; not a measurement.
{"formula": "Nb3B2", "space_group": "P4/mbm", "property": "orbital make-up of the electronic states", "method": {"name": "r²SCAN, with Löwdin's projections of the states", "program": "our DFT code", "known_error": "In our tests on 61 crystals, our DFT code and VASP agreed within 0.05 eV on a centre and 1 point on a share nine times in ten, but another choice of orbitals often changes a share by 10 to 60% of itself, and typically moves a centre by 0.1 eV, or by 0.3 for an early metal's d and 0.7 for a metal's p."}, "notes": ["Our DFT code projects the states on free atoms' orbitals, made orthogonal by Löwdin's method, and our own script averages over energy, so counts and shares are approximate.", "A shell's centre is the mean energy of the middle 80% of its filled states, over all its element's atoms, and its marks are the means around their 10% and 90% points. Its count includes its share of the bonds, so a formally empty shell has one too.", "Energies are from the Fermi level, and states are counted down to −17 eV. A shell may have gaps between its marks, so its centre is a mean and needn't be a level. Weight in a distant band can pull a mark far out, and the centre too.", "Densities of states are of both spins, and are converged to about 5%, except beside narrow peaks and in dips. Those at the Fermi level are averaged over about 0.1 eV, so beside a steep edge they take in its tail.", "The rest of the states lies in shells that aren't named, such as most elements' outer s, or in no orbital, as between the atoms. Most metals' empty p shells aren't projected on, so their neighbours' counts and shares take in part of that weight."], "values": {"filled_shells": {"Nb 4d": {"electrons_per_atom": 4.1, "centre_eV": -2.46, "lower_mark_eV": -5.8, "upper_mark_eV": -0.7}, "B 2p": {"electrons_per_atom": 2.5, "centre_eV": -3.31, "lower_mark_eV": -6.4, "upper_mark_eV": -1.4}}, "states_at_the_fermi_level_per_eV_per_atom": 0.27, "mean_states_per_eV_per_atom_in_ranges_from_the_fermi_level": {"−1.5 to 0 eV": 0.59, "−0.3 to 0 eV": 0.3, "0 to 0.3 eV": 0.25, "0 to 1.5 eV": 0.32}, "shares_at_the_fermi_level_percent": {"Nb 4d": 78, "B 2p": 12, "the rest": 9}, "states_at_the_fermi_level_per_eV_per_atom_of_its_element": {"Nb 4d": 0.35, "B 2p": 0.083}}, "structure": {"cell": {"a": 6.206, "c": 3.296}, "sites": [["Nb", "2a", 0, 0, 0], ["Nb", "4h", 0.1784, 0.6784, 0.5], ["B", "4g", 0.3946, 0.8946, 0]], "relaxed_in": "r²SCAN", "starting_structure": "a calculated one from the Materials Project"}, "ground_state": {"method": "r²SCAN", "program": "our DFT code", "energy_above_hull_meV_per_atom": 0, "magnetic_order": "none"}, "notes_on_the_results": {"notes": ["Within 1.5 eV of the Fermi level the density of states, per eV and atom and averaged over about 0.1 eV, is highest (1.00) at −1.30 eV. Within 1.5 eV of the Fermi level it is lowest (0.24) at +0.60 eV."]}, "run_times": {"this_property": ["Our DFT code, r²SCAN single point with density of states (10 atoms, 396 k-points, 2,420-point k-mesh for the density of states): 7 s on 16 vCPUs (AMD EPYC)."]}}